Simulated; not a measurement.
{"material": "amorphous SiO₂/largely crystalline HfO₂ with an oxide layer of 75% Ti and 25% Yb", "family": "dipole layers between amorphous silica and largely crystalline hafnia", "design": {"dopant": "Ti", "codopant": "Yb", "share": 25}, "added_cations_1e14_per_cm2": {"Ti": 5.44, "Yb": 1.81}, "method": "Learned potentials made this structure. NEP89 quenched the two films, and PET-MAD relaxed them, and then, with every mass set to 25 u, melted the middle of the stack at 5000 K, held it at 3200 K for 4.5 ps, cooled it to 1400 K in 9 ps and then to 100 K, and relaxed it. r²SCAN in VASP at 420 eV (PAW, Γ point, dipole correction) then relaxed it for up to 12 steps, towards 0.12 eV/Å. Atoms tagged 0 stayed where the potentials put them, and those tagged 2 moved as one body. A threshold shift is the vacuum step of a blank, which is the same stack with a layer of HfO₂, less this stack's. The learned potential is poor for open 4f shells, so it melted Lu in place of Yb, and only the DFT relaxation tells the two apart. There Yb is trivalent, with its 4f electrons held in the core, so their levels are left out of the gap. Our DFT code has no PAW file of Eu, Gd or Yb with 4f in the core, so VASP calculated these cells. The undoped ones are our DFT code's.", "check_against_measurements": "This method missed its check: for six elements, differences between mean shifts were 0.32 V off, where 0.25 was allowed and predicting no change gives 0.44. That supports a large change's direction, and not its size. The other quantities are unchecked. Measured with Ti alone, in other stacks: about +0.25 V for 1 nm of its oxide (Maeng et al., Applied Physics Letters 96, 082905, 2010). No measured shift was compared for Yb.", "limits": "There is no silicon channel, gate metal or fixed charge, and the layer was put at the interface by hand. The potentials have no explicit long-range electrostatics. PET-MAD's energies favour large dipoles more than r²SCAN's do, so it probably exaggerates differences between layers. The slab's free faces can set its gap. The melt's height is fixed by an assumed volume for each oxide, which the added thickness mostly repeats.", "note": "This is one small glass. Its step scatters from glass to glass by 0.6 to 1.2 V, depending on the layer, so only the mean of many is a prediction. A state's shares are of its weight inside VASP's PAW spheres, and another division would give other shares.", "zero_of_the_shifts": "The blank only adds HfO₂ to HfO₂, which should shift nothing, yet its vacuum step lies 0.26 ± 0.05 V from that of the stack with no layer, for an unknown cause. So the zero of these shifts is unsure by about that much, and those from the blank were mostly more negative than the measured ones. This layer's mean shift is negative from the blank and positive from the stack with no layer, so the calculation doesn't show which way it moves a threshold.", "threshold_shift_of_all_cells_V": {"mean": -0.087, "standard_error": 0.07, "cells": 126, "mean_from_the_stack_with_no_layer": 0.182}, "r2SCAN": {"vacuum_step_hafnia_less_silica_eV": -2.368, "slab_gap_eV": 2.978, "highest_filled_state_shares": {"Si": 0.0, "O": 0.89, "Hf": 0.01, "Yb": 0.06, "Ti": 0.04}, "lowest_empty_state_shares": {"Si": 0.01, "O": 0.1, "Hf": 0.03, "Yb": 0.0, "Ti": 0.86}, "threshold_shift_V": 0.763, "largest_force_left_eV_per_angstrom": 0.891, "dopants": {"Ti": {"effective_coordination_number": 4.42, "oxygen_bond_angstrom": 1.881, "share_of_its_oxygens_on_Si": 0.46, "share_of_its_oxygens_on_Hf": 0.46}, "Yb": {"effective_coordination_number": 5.26, "oxygen_bond_angstrom": 2.193, "share_of_its_oxygens_on_Si": 0.1, "share_of_its_oxygens_on_Hf": 0.8}}, "Si_O_Si_bridges": 41, "oxygens_on_one_Si": 15, "O_O_bonds": 0}, "structure_from_the_learned_potentials": {"cell_angstrom": [10.5, 10.5, 29.0], "elements": "Si Si O O Si O O Si O Si Si Si O O O O Si Si O O O O Si O O O O O Si O Si O O O O O Si O Si O Si O O O O O O O O O Si O Si Si Si Si O Si O O O O O Si Si O O O O O O Si O Hf O Hf O O O O O O O O O Hf O Hf Hf O O O O O O Hf Hf O Hf Hf O O O O O O Hf Hf O Hf Hf Hf O O Hf O Hf O O Hf O Hf O O Hf Hf O Hf O O O O O O Hf O O O O Hf O Hf O O O O O Yb O Ti Ti Ti O O Yb O O O O O Ti O O O Ti O Ti", "tags": "01100001000110100010110101011010010101101011100000010111000111101101010122212111112121121221121211112112222111212221222222221211222111221122111111111111111111111111111", "positions_angstrom": [[4.136, 7.156, 6.392], [4.543, 0.686, 13.166], [7.619, 2.954, 11.372], [8.192, 3.64, 8.711], [0.783, 10.255, 6.044], [3.46, 0.611, 9.077], [5.888, 6.121, 8.611], [1.514, 6.857, 11.348], [10.328, 5.417, 7.989], [1.398, 2.364, 6.538], [1.23, 7.497, 5.964], [7.074, 6.909, 13.863], [10.103, 9.617, 12.124], [1.045, 3.868, 6.114], [2.887, 2.86, 10.407], [9.166, 0.664, 8.91], [3.33, 0.616, 7.469], [4.938, 7.411, 9.008], [5.596, 6.842, 13.205], [4.761, 0.127, 6.93], [8.182, 2.314, 13.889], [4.813, 4.747, 11.055], [5.347, 4.935, 7.589], [3.672, 0.609, 11.77], [4.253, 4.158, 8.498], [4.747, 9.64, 13.601], [7.31, 9.97, 7.145], [1.3, 6.172, 9.885], [10.486, 10.08, 13.671], [4.71, 5.647, 6.273], [8.692, 3.529, 10.28], [0.608, 2.029, 7.919], [0.932, 1.259, 5.409], [0.801, 0.179, 10.035], [3.703, 7.352, 7.951], [2.71, 6.244, 12.242], [5.804, 9.42, 7.214], [5.174, 2.251, 10.161], [9.462, 5.614, 12.305], [8.168, 1.87, 6.764], [0.013, 1.418, 9.321], [9.794, 10.191, 6.641], [6.286, 3.772, 16.282], [6.031, 1.224, 12.73], [1.714, 8.453, 11.113], [0.265, 6.257, 5.52], [1.03, 7.616, 7.593], [5.348, 8.243, 6.146], [2.071, 10.156, 7.063], [5.714, 8.797, 8.717], [7.937, 3.423, 7.137], [10.061, 2.622, 10.305], [8.584, 0.428, 7.388], [3.754, 1.428, 10.413], [4.297, 3.635, 10.018], [0.349, 9.236, 10.695], [6.418, 3.913, 6.96], [10.377, 4.962, 6.427], [2.784, 7.264, 5.536], [4.53, 7.449, 10.548], [8.232, 6.54, 12.829], [9.081, 5.018, 10.833], [0.252, 1.172, 13.79], [0.256, 6.779, 8.758], [6.99, 2.509, 12.825], [7.131, 8.307, 14.664], [2.973, 2.084, 6.84], [10.1, 8.103, 9.654], [0.846, 8.879, 5.193], [0.173, 6.654, 12.207], [8.918, 4.305, 6.182], [5.779, 4.384, 14.872], [3.558, 0.216, 23.743], [10.177, 7.214, 22.279], [6.044, 1.964, 21.979], [8.536, 5.429, 19.722], [6.041, 5.464, 21.986], [4.69, 7.12, 20.15], [1.141, 3.121, 15.946], [4.654, 0.295, 20.085], [1.644, 4.881, 18.808], [3.804, 1.566, 14.294], [0.792, 8.962, 21.987], [7.281, 8.784, 17.837], [0.79, 5.465, 21.992], [0.703, 0.279, 18.442], [7.261, 3.76, 19.907], [2.264, 1.965, 23.371], [3.197, 8.917, 19.697], [8.806, 3.713, 23.748], [8.767, 1.97, 21.784], [7.124, 5.431, 18.076], [9.96, 7.227, 19.983], [3.52, 1.971, 21.787], [9.799, 1.848, 18.113], [10.177, 3.714, 22.276], [0.325, 3.574, 17.781], [7.417, 7.227, 19.88], [0.81, 6.906, 18.341], [8.462, 1.957, 19.666], [6.042, 8.963, 21.984], [3.476, 8.142, 15.467], [4.421, 3.679, 20.025], [3.518, 8.962, 21.79], [3.555, 3.714, 23.746], [8.764, 5.463, 21.791], [2.263, 5.463, 23.376], [3.371, 1.818, 19.675], [7.055, 2.01, 18.169], [8.537, 9.005, 19.613], [2.263, 8.962, 23.374], [9.985, 2.878, 14.482], [8.806, 0.217, 23.738], [8.804, 7.214, 23.749], [7.512, 8.962, 23.372], [2.169, 7.141, 19.902], [10.18, 0.214, 22.271], [6.365, 3.713, 23.797], [3.515, 5.463, 21.789], [7.514, 1.965, 23.368], [3.554, 7.213, 23.744], [4.93, 0.215, 22.273], [6.367, 0.216, 23.797], [1.115, 3.712, 23.803], [3.334, 5.506, 19.698], [7.512, 5.463, 23.374], [8.612, 6.843, 16.134], [5.893, 3.601, 18.326], [1.117, 0.215, 23.797], [1.114, 7.216, 23.807], [6.364, 7.214, 23.8], [2.22, 6.491, 16.898], [9.961, 0.184, 20.148], [2.144, 0.18, 19.901], [4.926, 3.714, 22.272], [8.766, 8.96, 21.789], [1.808, 2.172, 18.389], [5.492, 10.318, 16.122], [0.792, 1.966, 21.984], [4.927, 7.212, 22.273], [9.212, 3.778, 16.203], [5.935, 7.294, 18.436], [4.513, 5.522, 18.026], [9.832, 3.704, 20.056], [5.515, 7.209, 16.405], [1.755, 0.143, 16.518], [4.414, 2.058, 17.901], [2.901, 1.874, 16.111], [1.289, 9.246, 14.225], [8.939, 8.664, 16.261], [4.463, 6.287, 11.893], [8.105, 5.205, 16.482], [5.976, 3.657, 13.461], [7.427, 0.137, 19.847], [5.936, 0.156, 18.193], [9.361, 9.704, 14.841], [9.92, 4.436, 13.309], [9.588, 9.516, 17.889], [9.735, 5.441, 18.006], [0.21, 7.929, 16.392], [3.875, 6.373, 16.226], [6.996, 5.543, 14.836], [4.596, 8.859, 18.318], [1.666, 8.848, 18.24], [5.314, 8.915, 15.158], [4.271, 4.96, 15.073], [1.785, 8.843, 15.922]]}, "structure_after_r2SCAN": {"cell_angstrom": [10.5, 10.5, 29.0], "elements": "Si Si O O Si O O Si O Si Si Si O O O O Si Si O O O O Si O O O O O Si O Si O O O O O Si O Si O Si O O O O O O O O O Si O Si Si Si Si O Si O O O O O Si Si O O O O O O Si O Hf O Hf O O O O O O O O O Hf O Hf Hf O O O O O O Hf Hf O Hf Hf O O O O O O Hf Hf O Hf Hf Hf O O Hf O Hf O O Hf O Hf O O Hf Hf O Hf O O O O O O Hf O O O O Hf O Hf O O O O O Yb O Ti Ti Ti O O Yb O O O O O Ti O O O Ti O Ti", "tags": "01100001000110100010110101011010010101101011100000010111000111101101010122212111112121121221121211112112222111212221222222221211222111221122111111111111111111111111111", "positions_angstrom": [[4.136, 7.156, 6.392], [4.576, 0.316, 12.967], [7.635, 2.62, 11.172], [8.192, 3.64, 8.711], [0.783, 10.255, 6.044], [3.46, 0.611, 9.077], [5.888, 6.121, 8.611], [1.497, 6.782, 11.374], [10.328, 5.417, 7.989], [1.398, 2.364, 6.538], [1.23, 7.497, 5.964], [7.186, 6.492, 14.105], [9.95, 9.468, 12.01], [1.045, 3.868, 6.114], [2.878, 2.875, 10.421], [9.166, 0.664, 8.91], [3.33, 0.616, 7.469], [4.938, 7.411, 9.008], [5.653, 6.643, 13.364], [4.761, 0.127, 6.93], [8.204, 1.88, 13.606], [4.82, 4.778, 11.056], [5.347, 4.935, 7.589], [3.6, 0.522, 11.678], [4.253, 4.158, 8.498], [4.606, 9.215, 13.258], [7.31, 9.97, 7.145], [1.295, 6.153, 9.883], [10.424, 9.76, 13.549], [4.71, 5.647, 6.273], [8.709, 3.399, 10.238], [0.608, 2.029, 7.919], [0.932, 1.259, 5.409], [0.795, 0.102, 10.005], [3.703, 7.352, 7.951], [2.752, 6.234, 12.235], [5.804, 9.42, 7.214], [5.158, 2.262, 10.188], [9.447, 5.422, 12.32], [8.168, 1.87, 6.764], [0.044, 1.371, 9.306], [9.794, 10.191, 6.641], [5.973, 3.074, 15.958], [6.107, 0.687, 12.488], [1.633, 8.386, 11.137], [0.265, 6.257, 5.52], [1.03, 7.616, 7.593], [5.348, 8.243, 6.146], [2.071, 10.156, 7.063], [5.714, 8.797, 8.717], [7.937, 3.423, 7.137], [10.129, 2.576, 10.298], [8.584, 0.428, 7.388], [3.732, 1.44, 10.398], [4.29, 3.658, 10.033], [0.297, 9.16, 10.632], [6.418, 3.913, 6.96], [10.377, 4.962, 6.427], [2.784, 7.264, 5.536], [4.582, 7.466, 10.565], [8.189, 6.285, 12.845], [9.017, 4.86, 10.863], [0.36, 0.808, 13.726], [0.256, 6.779, 8.758], [6.991, 2.041, 12.551], [7.075, 8.068, 14.688], [2.973, 2.084, 6.84], [10.042, 8.051, 9.611], [0.846, 8.879, 5.193], [0.181, 6.444, 12.237], [8.918, 4.305, 6.182], [5.572, 3.763, 14.552], [3.335, -0.397, 23.37], [9.955, 6.601, 21.906], [5.821, 1.352, 21.606], [8.295, 4.851, 19.363], [5.818, 4.851, 21.614], [4.479, 6.486, 19.798], [1.01, 2.679, 15.743], [4.437, -0.316, 19.739], [1.406, 4.353, 18.443], [3.945, 1.178, 14.177], [0.57, 8.349, 21.614], [7.063, 8.171, 17.552], [0.567, 4.852, 21.62], [0.493, -0.295, 18.123], [7.057, 3.181, 19.517], [2.042, 1.352, 22.998], [2.962, 8.316, 19.354], [8.583, 3.1, 23.375], [8.544, 1.357, 21.411], [6.92, 4.852, 17.683], [9.742, 6.623, 19.65], [3.297, 1.358, 21.414], [9.589, 1.242, 17.795], [9.954, 3.101, 21.903], [0.112, 2.998, 17.541], [7.194, 6.602, 19.544], [0.593, 6.336, 18.01], [8.228, 1.342, 19.299], [5.82, 8.35, 21.611], [3.303, 7.575, 15.075], [4.197, 3.085, 19.675], [3.295, 8.349, 21.418], [3.333, 3.101, 23.373], [8.541, 4.85, 21.418], [2.041, 4.85, 23.003], [3.156, 1.213, 19.343], [6.819, 1.386, 17.839], [8.318, 8.406, 19.278], [2.041, 8.35, 23.002], [9.947, 2.503, 14.25], [8.583, -0.396, 23.365], [8.582, 6.601, 23.376], [7.29, 8.35, 22.999], [1.966, 6.544, 19.558], [9.958, -0.398, 21.898], [6.142, 3.1, 23.424], [3.292, 4.85, 21.416], [7.292, 1.352, 22.995], [3.332, 6.6, 23.371], [4.708, -0.398, 21.9], [6.144, -0.397, 23.424], [0.892, 3.1, 23.43], [3.129, 4.917, 19.328], [7.29, 4.85, 23.001], [8.343, 6.302, 15.425], [5.664, 2.985, 17.955], [0.895, -0.398, 23.424], [0.892, 6.603, 23.434], [6.142, 6.602, 23.427], [2.061, 6.064, 16.603], [9.75, -0.427, 19.814], [1.942, -0.418, 19.557], [4.704, 3.101, 21.899], [8.544, 8.347, 21.416], [1.563, 1.618, 18.144], [5.125, 9.755, 15.852], [0.57, 1.353, 21.611], [4.704, 6.599, 21.9], [9.009, 3.146, 15.974], [5.713, 6.688, 18.097], [4.307, 4.914, 17.666], [9.627, 3.136, 19.655], [5.344, 6.639, 16.077], [1.622, -0.445, 16.285], [4.181, 1.457, 17.589], [2.713, 1.316, 15.809], [1.134, 8.758, 14.022], [8.729, 8.207, 15.932], [4.525, 6.318, 11.936], [7.995, 4.638, 16.169], [5.868, 3.094, 13.141], [7.218, -0.467, 19.511], [5.701, -0.464, 17.872], [9.281, 9.415, 14.707], [9.889, 4.184, 13.278], [9.363, 8.967, 17.583], [9.478, 4.963, 17.602], [-0.043, 7.334, 16.083], [3.697, 5.835, 15.842], [6.815, 4.882, 14.612], [4.363, 8.229, 17.994], [1.406, 8.266, 17.945], [5.114, 8.391, 14.795], [4.089, 4.424, 14.69], [1.609, 8.22, 15.69]]}, "run_times": ["melt and quench of 2 cells with the learned potential PET-MAD, 64 runs (167 atoms): 2,597 to 5,814 s each on 4 vCPUs (AMD EPYC, Intel Xeon).", "r²SCAN relaxation in VASP, 128 runs (167 atoms): 1,083 to 16,173 s each on 16 vCPUs (AMD EPYC, Intel Xeon).", "HSE06 single point in VASP, 4 runs (167 atoms): 1,856 to 2,210 s each on 16 vCPUs (AMD EPYC, Intel Xeon)."]}